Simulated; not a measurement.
{"material": "amorphous P₀.₇Al₀.₃O₂.₂ on GaSb", "family": "amorphous insulators on silicon, germanium and other cubic channels", "design": {"channel": "GaSb", "host": "P", "guest": "Al", "share": 0.3, "nitrogen": 0}, "what": "one cell of amorphous P₀.₇Al₀.₃O₂.₂", "formula": "Al11O79P25", "method": "Quenched from the melt with the learned potential PET-MAD, which also gave the vibrations, and relaxed with its cell in r²SCAN (our DFT code). The gap with vibrations is from one snapshot, so its difference from the gap at rest is noisy. A gap is at Γ. It passes over one filled level for every 20 anions, and up to as many empty ones that are spread over fewer than ten atoms. The optical permittivity is from r²SCAN in VASP.", "check_against_measurements": {"summary": "This method failed its check, against internal photoemission from one group on 12 channels and photoemission from seven groups on silicon. Between channels, a change in the insulator's conduction edge over the channel's valence edge was 0.68 eV off (root mean square), where 0.5 was allowed and predicting no change gives 0.70. A change of insulator was 0.69 eV off for electrons, against 0.64, and 0.87 for holes, against 0.92. Without silica, both were about twice as far off as predicting no change. Against internal photoemission, the conduction edges of insulators other than silica lay 0.5 eV too low on silicon, on average, and 0.5 eV too high on germanium. Barriers for holes were 0.7 eV too high on average, and Al₂O₃'s and HfO₂'s on silicon 0.9 to 2.3 eV too high. Nine of the alloy channels weren't compared, SiGe among them. The channel's gap, which the barrier for electrons subtracts, is unchecked, as are the density, the permittivity and the bonds.", "properties": {}}, "caveats": ["By our own rule, a cell is partly crystallised if its cations' strongest Bragg peak is over half a perfect crystal's. Glassy ones have 0.15 to 0.4 of it, and some lie between.", "The hybrid's gaps of these glasses can miss those of real films by about 2 eV either way. Silica's is 9.9 eV against a measured 8.9 (Afanas'ev and Stesmans, 2000)."], "quench_ps": 13.8, "partly_crystallised": false, "density_g_cm3": 1.93, "optical_permittivity_zz": 1.937, "gap_ev": {"r2scan": 4.675, "hse06": 5.806, "dielectric_dependent_pbe0": 9.389, "dielectric_dependent_pbe0_with_vibrations": 8.943}, "cations": {"Al": {"anions_around": 4.455, "median_bond_angstrom": 1.781}, "P": {"anions_around": 4.0, "median_bond_angstrom": 1.54}}, "largest_force_left_ev_angstrom": 0.054, "structure_from_learned_potential": {"lattice_angstrom": [[12.763, 0.0, 0.0], [0.0, 12.763, 0.0], [0.0, 0.0, 12.763]], "sites_fractional": [["O", 0.4493, 0.1582, 0.9282], ["P", 0.6292, 0.7555, 0.8881], ["P", 0.1851, 0.6901, 0.3729], ["O", 0.6294, 0.1625, 0.3719], ["O", 0.5957, 0.6842, 0.6661], ["O", 0.6127, 0.5311, 0.5013], ["O", 0.2123, 0.0401, 0.351], ["P", 0.8173, 0.2387, 0.7235], ["O", 0.5934, 0.5042, 0.0799], ["O", 0.7721, 0.5447, 0.2051], ["O", 0.6351, 0.1348, 0.8863], ["O", 0.022, 0.8886, 0.4169], ["O", 0.2251, 0.1427, 0.064], ["O", 0.7534, 0.7954, 0.3306], ["O", 0.4732, 0.0123, 0.7661], ["P", 0.3562, 0.3065, 0.2297], ["O", 0.2684, 0.9874, 0.7032], ["O", 0.1418, 0.3166, 0.7435], ["O", 0.9592, 0.3437, 0.9738], ["O", 0.4595, 0.2596, 0.2528], ["P", 0.5522, 0.2205, 0.9406], ["Al", 0.6787, 0.6089, 0.5903], ["P", 0.2201, 0.2397, 0.1318], ["O", 0.7262, 0.7802, 0.8225], ["P", 0.8905, 0.3807, 0.0568], ["O", 0.4308, 0.5159, 0.4385], ["Al", 0.7104, 0.237, 0.1159], ["Al", 0.58, 0.2788, 0.3223], ["P", 0.0363, 0.578, 0.245], ["O", 0.7542, 0.1498, 0.2229], ["O", 0.8155, 0.1015, 0.4076], ["O", 0.4892, 0.8513, 0.6526], ["O", 0.9106, 0.7268, 0.4375], ["O", 0.7303, 0.7088, 0.5048], ["O", 0.0993, 0.6781, 0.2806], ["Al", 0.3081, 0.4743, 0.4037], ["O", 0.9424, 0.0077, 0.5717], ["O", 0.238, 0.3789, 0.4718], ["O", 0.1563, 0.0169, 0.5392], ["P", 0.7964, 0.7838, 0.4471], ["O", 0.2214, 0.5792, 0.3948], ["Al", 0.0203, 0.3445, 0.6743], ["O", 0.3047, 0.1969, 0.7667], ["O", 0.5843, 0.2182, 0.0578], ["Al", 0.9169, 0.0032, 0.4265], ["O", 0.2796, 0.0378, 0.9101], ["O", 0.1193, 0.2957, 0.1381], ["O", 0.6889, 0.9858, 0.3126], ["P", 0.5494, 0.6108, 0.0451], ["P", 0.1419, 0.0832, 0.4286], ["Al", 0.6541, 0.4689, 0.1978], ["Al", 0.3826, 0.0907, 0.8288], ["O", 0.816, 0.2062, 0.8467], ["O", 0.7423, 0.8792, 0.1593], ["O", 0.9361, 0.2415, 0.7012], ["P", 0.1885, 0.2129, 0.7733], ["O", 0.5584, 0.3209, 0.8863], ["P", 0.8324, 0.4731, 0.7338], ["P", 0.7534, 0.122, 0.9112], ["O", 0.9283, 0.366, 0.1725], ["O", 0.3298, 0.4086, 0.2811], ["O", 0.5797, 0.5153, 0.3074], ["O", 0.6333, 0.833, 0.9798], ["O", 0.2669, 0.2182, 0.2467], ["O", 0.6573, 0.3326, 0.2229], ["P", 0.5449, 0.4828, 0.4177], ["Al", 0.7559, 0.9137, 0.7844], ["O", 0.1778, 0.1969, 0.4726], ["O", 0.1024, 0.7113, 0.4714], ["O", 0.8797, 0.9445, 0.2909], ["O", 0.8178, 0.5163, 0.8383], ["O", 0.885, 0.5121, 0.0463], ["O", 0.7747, 0.35, 0.0614], ["O", 0.0913, 0.0173, 0.9828], ["Al", 0.0487, 0.3842, 0.2318], ["O", 0.7531, 0.1674, 0.6619], ["P", 0.1387, 0.3135, 0.4574], ["O", 0.7791, 0.3568, 0.7212], ["O", 0.9481, 0.4563, 0.697], ["O", 0.3976, 0.6812, 0.6955], ["O", 0.1319, 0.1325, 0.6951], ["O", 0.8144, 0.8921, 0.4861], ["O", 0.0945, 0.3226, 0.3472], ["O", 0.2557, 0.7764, 0.356], ["O", 0.1027, 0.5069, 0.1754], ["P", 0.7264, 0.1081, 0.3303], ["O", 0.5261, 0.7698, 0.8254], ["O", 0.4399, 0.6191, 0.0158], ["P", 0.9645, 0.9238, 0.6491], ["O", 0.7835, 0.0115, 0.8769], ["P", 0.0107, 0.7897, 0.4757], ["O", 0.6486, 0.9462, 0.7119], ["O", 0.7784, 0.5364, 0.6442], ["O", 0.5923, 0.69, 0.1291], ["O", 0.0598, 0.339, 0.5413], ["O", 0.6278, 0.6435, 0.9389], ["P", 0.8444, 0.5932, 0.1247], ["P", 0.5363, 0.9694, 0.6716], ["P", 0.1681, 0.0186, 0.6597], ["P", 0.7715, 0.9058, 0.2695], ["O", 0.1483, 0.1836, 0.8868], ["Al", 0.6916, 0.7734, 0.0898], ["O", 0.8836, 0.8977, 0.7287], ["O", 0.8025, 0.6907, 0.0732], ["O", 0.9946, 0.5067, 0.3281], ["O", 0.9463, 0.6375, 0.1837], ["O", 0.5505, 0.3626, 0.4248], ["O", 0.0729, 0.9486, 0.704], ["O", 0.0257, 0.0929, 0.4071], ["P", 0.4949, 0.7393, 0.7031], ["O", 0.529, 0.0273, 0.5736], ["O", 0.993, 0.8112, 0.5958], ["P", 0.1808, 0.0816, 0.957], ["O", 0.7759, 0.1429, 0.0245], ["O", 0.3212, 0.3131, 0.1083]]}, "structure_after_r2scan": {"lattice_angstrom": [[13.043, 0.255, 0.11], [0.255, 12.192, 0.385], [0.11, 0.385, 12.65]], "sites_fractional": [["O", 0.4608, 0.1736, 0.9321], ["P", 0.6249, 0.7857, 0.8825], ["P", 0.1687, 0.6847, 0.3714], ["O", 0.6432, 0.1703, 0.389], ["O", 0.5831, 0.6867, 0.6791], ["O", 0.5842, 0.5351, 0.5137], ["O", 0.2267, 0.0217, 0.3521], ["P", 0.8354, 0.2014, 0.7276], ["O", 0.5894, 0.519, 0.0823], ["O", 0.7709, 0.5529, 0.1995], ["O", 0.6433, 0.1777, 0.8788], ["O", 0.014, 0.8687, 0.4191], ["O", 0.2386, 0.148, 0.0569], ["O", 0.7638, 0.7904, 0.3356], ["O", 0.4738, 0.0279, 0.76], ["P", 0.367, 0.2959, 0.2289], ["O", 0.2625, 0.9462, 0.7108], ["O", 0.1318, 0.3041, 0.7446], ["O", 0.9652, 0.3444, 0.9724], ["O", 0.4678, 0.2428, 0.2573], ["P", 0.5511, 0.252, 0.938], ["Al", 0.6563, 0.6047, 0.599], ["P", 0.2347, 0.242, 0.128], ["O", 0.7159, 0.8094, 0.8113], ["P", 0.8985, 0.3829, 0.0568], ["O", 0.4173, 0.5315, 0.4269], ["Al", 0.7072, 0.251, 0.1181], ["Al", 0.5779, 0.2824, 0.3276], ["P", 0.0279, 0.5881, 0.2392], ["O", 0.7558, 0.1611, 0.2277], ["O", 0.8281, 0.1045, 0.4087], ["O", 0.487, 0.8685, 0.6403], ["O", 0.9018, 0.7061, 0.4618], ["O", 0.717, 0.7038, 0.5114], ["O", 0.0826, 0.6899, 0.2806], ["Al", 0.3072, 0.4688, 0.3963], ["O", 0.9494, 0.0012, 0.5642], ["O", 0.2451, 0.3658, 0.4723], ["O", 0.1575, 0.9915, 0.5403], ["P", 0.7925, 0.776, 0.4583], ["O", 0.209, 0.5665, 0.375], ["Al", 0.0184, 0.3286, 0.6664], ["O", 0.3029, 0.1954, 0.7704], ["O", 0.5861, 0.2471, 0.0542], ["Al", 0.9288, 0.9979, 0.4198], ["O", 0.3068, 0.0287, 0.9213], ["O", 0.1375, 0.307, 0.1334], ["O", 0.6986, 0.9895, 0.3244], ["P", 0.5499, 0.6356, 0.046], ["P", 0.152, 0.0644, 0.4259], ["Al", 0.6497, 0.4894, 0.203], ["Al", 0.397, 0.1032, 0.84], ["O", 0.8323, 0.1954, 0.8537], ["O", 0.7429, 0.8909, 0.1627], ["O", 0.9482, 0.2104, 0.6962], ["P", 0.1879, 0.196, 0.7717], ["O", 0.5378, 0.3585, 0.8808], ["P", 0.8152, 0.4379, 0.7219], ["P", 0.7477, 0.1269, 0.919], ["O", 0.9392, 0.3628, 0.1716], ["O", 0.3403, 0.4013, 0.279], ["O", 0.5813, 0.5377, 0.3152], ["O", 0.6252, 0.8615, 0.975], ["O", 0.2784, 0.2078, 0.2441], ["O", 0.6508, 0.3455, 0.226], ["P", 0.5313, 0.4953, 0.4195], ["Al", 0.7505, 0.9559, 0.7582], ["O", 0.1833, 0.18, 0.471], ["O", 0.0903, 0.6822, 0.4778], ["O", 0.8838, 0.9458, 0.2867], ["O", 0.7974, 0.454, 0.8335], ["O", 0.8896, 0.5221, 0.0425], ["O", 0.7853, 0.356, 0.0652], ["O", 0.1329, 0.984, 0.0158], ["Al", 0.0559, 0.3886, 0.2265], ["O", 0.7871, 0.1019, 0.6922], ["P", 0.1479, 0.3041, 0.4541], ["O", 0.7786, 0.3125, 0.6911], ["O", 0.9291, 0.4354, 0.6811], ["O", 0.3898, 0.704, 0.7149], ["O", 0.1471, 0.1189, 0.6863], ["O", 0.8125, 0.8864, 0.4941], ["O", 0.1108, 0.3232, 0.3416], ["O", 0.2344, 0.7768, 0.3667], ["O", 0.0973, 0.5223, 0.1665], ["P", 0.7356, 0.1141, 0.3387], ["O", 0.5205, 0.8007, 0.8247], ["O", 0.4423, 0.6551, 0.0216], ["P", 0.9647, 0.9165, 0.6523], ["O", 0.759, 0.01, 0.8862], ["P", 0.0015, 0.7682, 0.4886], ["O", 0.6403, 0.9684, 0.6834], ["O", 0.7541, 0.514, 0.6425], ["O", 0.597, 0.7084, 0.1304], ["O", 0.0657, 0.3306, 0.5356], ["O", 0.6258, 0.6657, 0.9378], ["P", 0.8426, 0.6053, 0.1175], ["P", 0.5268, 0.9915, 0.6561], ["P", 0.1705, 0.993, 0.6618], ["P", 0.778, 0.9079, 0.2721], ["O", 0.1483, 0.1481, 0.8828], ["Al", 0.6905, 0.7965, 0.0834], ["O", 0.8803, 0.9005, 0.7313], ["O", 0.799, 0.7072, 0.0588], ["O", 0.9904, 0.5053, 0.3216], ["O", 0.9367, 0.6524, 0.1785], ["O", 0.5357, 0.3688, 0.4235], ["O", 0.0679, 0.9371, 0.7099], ["O", 0.0399, 0.0808, 0.3962], ["P", 0.4872, 0.7569, 0.7104], ["O", 0.5034, 0.0613, 0.5612], ["O", 0.9918, 0.7949, 0.608], ["P", 0.2041, 0.0603, 0.9684], ["O", 0.7636, 0.1414, 0.0333], ["O", 0.3369, 0.3126, 0.1054]]}, "run_times": ["r²SCAN and HSE06 on the channel's crystal in our DFT code (8 atoms): 64 s on 16 vCPUs (AMD EPYC).", "melt, quench and vibrations of the glass with PET-MAD, 6 runs (115 atoms): 2,138 to 3,183 s each on 4 vCPUs (AMD EPYC).", "r²SCAN relaxation of the glass in our DFT code, 6 runs (115 atoms): 130 to 1,609 s each on 16 vCPUs (AMD EPYC, Intel Xeon).", "levels of the glass in our DFT code, once with HSE06 and twice with dielectric-dependent PBE0, 6 runs (115 atoms): 221 to 770 s each on 16 vCPUs (AMD EPYC, Intel Xeon).", "melt and quench of the insulator on the channel with PET-MAD, 10 runs (273 atoms): 757 to 1,792 s each on 16 vCPUs (AMD EPYC, Intel Xeon).", "r²SCAN relaxation of the stack in our DFT code, 10 runs (273 atoms): 435 to 1,713 s each on 16 vCPUs (AMD EPYC, Intel Xeon)."]}